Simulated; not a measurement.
{"formula": "Ba3CaRu2O9", "space_group": "P6_3/mmc", "property": "surface energy and band edges", "of": {"face": "(0 0 0 1)", "termination": "half a plane of Ca, with 3 O at 1.31 Å beneath it as cut"}, "method": {"name": "r²SCAN on a slab, with HSE06 for the band edges that are marked so", "program": "dft", "known_error": "Magnets with a gap are untested, and on ten faces of other crystals ionisation energies were on average 0.8 eV too low in r²SCAN and 0.4 eV off in HSE06, and up to 1.7 and 1.1 too low."}, "notes": ["The slab was started in the crystal's magnetic order, and no other was tried at the face.", "The band edges are the crystal's own, and leave out the face's states in the gap.", "The moments are sizes, for each element's outermost atoms, however deep those lie. Each is within a sphere whose radius is about 0.4 of its atom's shortest bond, so a change in that bond at the face changes the value by that alone.", "The cut leaves half of one plane on each side, and a face that ends in a whole plane can have very different values.", "The cut breaks 19.9 Ba–O (3.13 Å) and 9.9 Ca–O (2.24 Å) bonds per nm², for the two new faces together.", "The slab's atoms weren't shaken in DFT, so any distortion that orders the orbitals at the face may have been missed. In our tests with a U on six faces whose ions have a choice of orbitals, shaking lowered two surface energies, by 12 and 23%.", "The slab is bare and stoichiometric. A learned potential (PET-OMat) chose its cut and starting positions, from which r²SCAN relaxed it, with its middle held. A reconstruction may have been missed.", "The remaining notes are on the crystal's structure and ground state.", "r²SCAN can choose the wrong magnetic order, or give one to a crystal that really has none."], "caution": "The crystal's structure or ground state is in some doubt; see the notes after the results.", "structure": {"cell": {"a": 5.906, "c": 14.592}, "sites": [["Ba", "2b", 0, 0, 0.25], ["Ba", "4f", "1/3", "2/3", 0.0954], ["Ca", "2a", 0, 0, 0], ["Ru", "4f", "1/3", "2/3", 0.6585], ["O", "6h", 0.5155, 0.031, 0.25], ["O", "12k", 0.1779, 0.3558, 0.5896]], "relaxed_in": "r²SCAN", "starting_structure": "a measured one from the Crystallography Open Database", "slab": {"atoms": 120, "thickness_A": 29.2, "surface_cell": {"a": 5.91, "b": 10.23, "gamma": 90.0}}}, "values": {"surface_energy_J_per_m2": 1.07, "ionisation_energy_eV": 3.09, "electron_affinity_eV": 1.66, "ionisation_energy_hse06_eV": 4.02, "electron_affinity_hse06_eV": 1.27, "gap_at_face_eV": 1.0, "filled_surface_states_above_valence_top_eV": 0.43, "tensile_surface_stress_averaged_over_directions_N_per_m": 0.4, "outer_atoms_move_out_from_slab_middle_A": {"Ca": -0.16}, "moment_within_spheres_of_topmost_atoms_μB": {"Ru": 1.33}, "their_moment_within_spheres_in_the_crystal_μB": {"Ru": 1.41}}, "ground_state": {"method": "r²SCAN", "program": "dft", "energy_above_hull_meV_per_atom": 0, "magnetic_order": "antiferromagnetic"}, "notes_on_the_results": {"notes": ["The remaining notes are on the crystal's structure and ground state.", "Without a U, the gap in r²SCAN of a compound with moments on an open d shell can be several times too narrow.", "The ground state leaves out spin–orbit coupling, which is strong on Ru, and can change or remove the moments, and with them the order and any gap."]}, "run_times": {"this_property": ["The learned potential PET-OMat, first guess at the structure, which DFT may not use (30 atoms): 12 s on 4 vCPUs (AMD EPYC).", "The learned potential PET-OMat, screening and relaxations of candidate slabs, 5 runs: from 63 s (at most 96 atoms, 1 face) to 17 min (at most 200 atoms, 9 faces) on 16 vCPUs, summing to 26 min.", "r²SCAN relaxation in a fixed cell, 8 runs (spin-polarised, cell with vacuum): from 90 s (60 atoms, 6 k-points, 6 steps) to 11 min (120 atoms, 3 k-points, 10 steps) on 16 vCPUs (Intel Xeon), summing to 42 min.", "r²SCAN relaxation in a fixed cell, 2 runs (14 k-points, spin-polarised, cell with vacuum): 14 min (120 atoms, 7 steps) and 22 min (180 atoms, 6 steps) on 32 vCPUs (Intel Xeon).", "r²SCAN single point, 4 runs (spin-polarised, cell with vacuum): from 17 min (120 atoms, 30 k-points) to 44 min (180 atoms, 30 k-points) on 32 vCPUs (Intel Xeon), summing to 2.1 h.", "r²SCAN single point, 20 runs (spin-polarised): from 42 s (60 atoms, 3 k-points, cell with vacuum) to 20 min (150 atoms, 8 k-points, cell with vacuum) on 16 vCPUs (Intel Xeon), summing to 1.7 h.", "r²SCAN single point, 3 runs (30 atoms, spin-polarised): from 75 s (32 k-points) to 3.9 min (40 k-points) on 4 vCPUs (Intel Xeon), summing to 8.1 min.", "HSE06 single point, 4 runs (spin-polarised): from 1.9 min (30 atoms, 32 k-points) to 14 min (60 atoms, 6 k-points, cell with vacuum) on 16 vCPUs (Intel Xeon), summing to 29 min.", "HSE06 single point (120 atoms, 4 k-points, spin-polarised, cell with vacuum): 8.3 min on 32 vCPUs (AMD EPYC).", "r²SCAN single point with band energies (30 atoms, 32 k-points, bands at 1 k-point, spin-polarised): 73 s on 4 vCPUs (Intel Xeon).", "r²SCAN single point with band energies, 3 runs (bands at 18 k-points, spin-polarised, cell with vacuum): from 6.4 min (90 atoms, 8 k-points) to 13 min (120 atoms, 15 k-points) on 16 vCPUs (Intel Xeon), summing to 28 min.", "Together these used 152 vCPU-hours.", "These runs were for 8 cuts of its faces together."]}}